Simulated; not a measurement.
{"formula": "MnRhZn2", "space_group": "Fm-3m", "property": "relaxed structure and formation energy", "method": {"name": "r²SCAN", "program": "dft", "known_error": "On magnetic metals in our tests, it missed measured formation enthalpies by 0.08 eV per atom and volumes by 2% on average. Its competing phases and elements may have used any of our builds. Put on one zero, their energies agreed within 0.13 meV per atom in nine of ten, but about one magnetic run in fifty ended in another state."}, "notes": ["A learned potential took the relaxation's first steps, and DFT finished it. No distortion of lower symmetry was looked for, except any that an order of spins or orbitals brings, so the crystal may be unstable against one.", "The hull is built from a list of measured and predicted phases of these elements, in the same method. Most of those were relaxed by a learned potential and then loosely by DFT, which in a few left the potential's cell as it was.", "In our tests the cohesive energies of 22 transition metals missed by 0.4 eV per atom on average, and a compound carries its elements' errors in proportion.", "The states at the Fermi level are averaged over about 0.1 eV.", "The formation energy is relative to antiferromagnetic δ-Mn (lower in r²SCAN than its usual form), fcc Rh and hcp Zn.", "Our list of phases has no other structure of this formula, so none was compared.", "r²SCAN can give a metal moments that are too large, or that the real one lacks, and can choose the wrong order."], "caution": "Some of these results are doubtful; see the notes after them.", "values": {"formation_energy_eV_per_atom": -0.372, "energy_above_hull_meV_per_atom": 0, "cohesive_energy_eV_per_atom": 3.27, "band_gap_eV": 0.0, "states_at_fermi_level_per_eV_per_atom": 0.28, "unenhanced_sommerfeld_coefficient_mJ_per_K2_per_mol_of_atoms": 0.66, "density_g_per_cm3": 8.8, "volume_Å3_per_atom": 13.61, "magnetic_order": "antiferromagnetic", "kind_of_order_is_decided_in_this_method": true, "net_moment_μB_per_formula_unit": 0.0, "dimensions_of_bonding": 3, "is_polar": false, "nearest_neighbours_Å": {"Mn–Zn": 2.61, "Rh–Zn": 2.61}, "neighbours": {"Mn": "8 Zn at 2.61 Å and 6 Rh at 3.01 Å", "Rh": "8 Zn at 2.61 Å and 6 Mn at 3.01 Å", "Zn": "4 Rh at 2.61 Å, 4 Mn at 2.61 Å and 6 Zn at 3.01 Å"}, "lowest_mixture_of_other_formulas": [{"formula": "RhZn3", "space_group": "I4/mmm", "share_of_atoms": 0.667, "formation_energy_eV_per_atom": -0.386, "structure_is_from": "Alexandria"}, {"formula": "Mn3Rh", "space_group": "Pm-3m", "share_of_atoms": 0.333, "formation_energy_eV_per_atom": -0.331, "structure_is_from": "the Materials Project"}], "energy_above_that_mixture_meV_per_atom": -4}, "structure": {"cell": {"a": 6.016}, "sites": [["Mn", "4a", 0, 0, 0], ["Rh", "4b", 0.5, 0.5, 0.5], ["Zn", "8c", 0.25, 0.25, 0.25]], "relaxed_in": "r²SCAN", "before_relaxation": {"source": "a calculated one from the Open Quantum Materials Database", "space_group": "Fm-3m", "cell": {"a": 6.026}, "sites": [["Mn", "4a", 0, 0, 0], ["Rh", "4b", 0.5, 0.5, 0.5], ["Zn", "8c", 0.25, 0.25, 0.25]]}}, "notes_on_the_results": {"notes": ["The relaxed crystal is itself among the listed phases, one built by analogy with a form of NiRhZn₂.", "In its magnetic order, a distortion strains the crystal by up to 0.3%, which is averaged out in the structure that is given."]}, "run_times": {"relaxation_and_ground_state": ["The learned potential PET-OMat, first guess at the structure, which DFT may not use (4 atoms): 9 s on 4 vCPUs (Intel Xeon).", "r²SCAN single point, 7 runs (spin-polarised): from 5 s (4 atoms, 6×6×6 k-mesh) to 25 s (8 atoms, 864 k-points) on 4 vCPUs (AMD EPYC), summing to 81 s.", "r²SCAN single point (16 atoms, 256 k-points, spin-polarised, light settings): 11 s on 16 vCPUs (AMD EPYC).", "r²SCAN relaxation (4 atoms, 9×9×9 k-mesh, spin-polarised, 4 steps): 8 s on 4 vCPUs (AMD EPYC).", "r²SCAN relaxation, 2 runs (spin-polarised): 9 s (8 atoms, 392 k-points, 5 steps) and 11 s (4 atoms, 16×16×16 k-mesh, 4 steps) on 16 vCPUs (AMD EPYC).", "r²SCAN single point with band energies (8 atoms, 864 k-points, bands at 213 k-points, spin-polarised): 18 s on 16 vCPUs (AMD EPYC).", "Together these used 20 vCPU-minutes."]}}